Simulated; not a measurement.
{"formula": "Ca2Ni4Ga3Si", "space_group": "P-4m2", "property": "magnetic moments under pressure", "method": {"name": "r²SCAN, from cells of slightly less and more volume with the shape and atoms relaxed, at 0 K", "program": "dft", "known_error": "In our tests of r²SCAN on three strongly magnetic metals, the net moment's fall with pressure was within 12% of the measured one in two of them, but three times too small in YFe₂, and in 29 crystals whose d ln m/d ln V was 1 or more, another meta-GGA found no magnetic order in half, and typically differed by a factor of two in the rest."}, "caution": "The crystal's structure or ground state is in some doubt; see the notes after the results.", "values": {"log_moment_slope_with_log_volume": 3.0, "hydrostatic_bulk_modulus_GPa": 100}, "structure": {"cell": {"a": 4.065, "c": 9.709}, "sites": [["Ca", "2g", 0, 0.5, 0.2508], ["Ni", "1a", 0, 0, 0], ["Ni", "1b", 0.5, 0.5, 0], ["Ni", "2g", 0, 0.5, 0.6231], ["Ga", "1c", 0.5, 0.5, 0.5], ["Ga", "2g", 0, 0.5, 0.8721], ["Si", "1d", 0, 0, 0.5]], "relaxed_in": "r²SCAN", "starting_structure": "a guess, made by putting other elements into a known structure and scaling its cell"}, "ground_state": {"method": "r²SCAN", "program": "dft", "energy_above_hull_meV_per_atom": 69, "magnetic_order": "ferromagnetic", "kind_of_order_is_decided_in_this_method": false}, "notes_on_the_results": {"notes": ["With 2% less and more volume (steps of 0.02 in ln V), and the shape and atoms relaxed, in the same magnetic order, the pressure changes by +2.09 and −1.91 GPa, which is a bulk modulus of 100 GPa. Each 1% of volume changes a by 0.40% and c by 0.20%.", "The integral of the spin density's size, which is 0.06 μB per atom, changes by −5.93% when squeezed and by +6.09% when stretched, so d ln m/d ln V is 3.00. The net moment changes by −0.013 and +0.015 μB per formula unit.", "The remaining notes are on the crystal's structure and ground state.", "The magnetic order is undecided, since the lowest states are too close to rank with confidence. DFT often gives a metal weak moments that the real one lacks, so this one's may not be real."]}, "run_times": {"this_property": ["r²SCAN relaxation in a fixed cell, 5 runs (10 atoms, 576 k-points, spin-polarised): from 31 s to 46 s (both of those: 3 steps) on 16 vCPUs, summing to 3.2 min."]}}